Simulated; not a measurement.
{"formula": "LiSr2(CN2)Br3", "space_group": "Fd-3m", "property": "point defect", "of": {"defect": "N vacancy"}, "method": {"name": "HSE06 supercell at one k-point, with the atoms held where r²SCAN left them after a search in PBEsol, and corrected for its size", "program": "VASP 6.6.1, with our DFT code for the band gap and the permittivities, and pydefect 0.10.1 for the correction", "known_error": "Seven anion vacancies' levels were 0.5 eV from measured ones on average."}, "notes": ["Each charge's spin was chosen at a k-point that splits degenerate levels, and in PBEsol unless another came close there, so a higher one may be the true one.", "The remaining notes are on the crystal's structure and ground state.", "The gap in r²SCAN is typically 20 to 30% too narrow, by our tests."], "caution": "Some of these results are doubtful; see the notes after them.", "structure": {"origin_choice": 2, "cell": {"a": 14.632}, "sites": [["Li", "16c", 0, 0, 0], ["Sr", "32e", 0.2783, 0.2783, 0.2783], ["C", "16d", 0.5, 0.5, 0.5], ["N", "32e", 0.4517, 0.4517, 0.4517], ["Br", "48f", 0.3211, 0.125, 0.125]], "relaxed_in": "r²SCAN", "starting_structure": "a calculated one from the Materials Project"}, "values": {"host_band_gap_eV": 5.22, "stable_charges": [1, 0, -1, -2], "transition_levels": [{"charges": "+1/0", "above_valence_band_eV": 4.29, "below_conduction_band_eV": 0.93}, {"charges": "0/-1", "above_valence_band_eV": 4.62, "below_conduction_band_eV": 0.6}, {"charges": "-1/-2", "above_valence_band_eV": 5.04, "below_conduction_band_eV": 0.18}]}, "ground_state": {"method": "r²SCAN", "program": "our DFT code", "energy_above_hull_meV_per_atom": 0, "magnetic_order": "none"}, "notes_on_the_results": {"notes": ["Charges from +3 to −3 were calculated, in a supercell of 72 atoms whose images lie 10.3 Å apart. There, at one mean-value k-point, away from Γ, VASP relaxed 13 defect structures with PBEsol, and then, with r²SCAN, the best at each charge that the defect held. A relaxation stops, often at its first step in the second functional, once it is predicted to gain under 4 meV more in the first or 8 meV in the second, and that gain is counted. One that runs out of steps may have up to 50 meV left. The size correction (after Kumagai and Oba) uses a static permittivity of 12.5.", "VASP then ran HSE06 on five of the defect's structures and on the perfect cell, with the atoms held. Those are the states that were stable in r²SCAN or might become so, and the hybrid hasn't tested any other charge. The valence-band top is the perfect cell's highest level, moved by r²SCAN's step from its k-point to the true top, and the gap of 5.2 eV is HSE06's by our DFT code.", "As the Fermi level rises through the gap, the defect's charge goes from +1 to 0, then −1, then −2. (+1/0) lies 4.29 eV above the valence-band top and 0.93 eV below the conduction-band bottom. (0/−1) lies 4.62 eV above the valence-band top and 0.60 eV below the conduction-band bottom. (−1/−2) lies 5.04 eV above the valence-band top and 0.18 eV below the conduction-band bottom.", "Counting from the valence-band top, the study from r²SCAN's energies, in the same gap, has (+1/0) at 4.23 eV; (0/−1) at 4.58 eV; (−1/−2) at 5.06 eV.", "At a charge of +1, its nearest C (at first 1.22 Å away) moves about 0.4 Å inwards. At a charge of 0, with one unpaired electron and 69% of the atoms' spin on one N and one C, its nearest C (at first 1.22 Å away) moves about 0.35 Å inwards. At a charge of −1, with two unpaired electrons and 67% of the atoms' spin on one C and one N, its nearest C (at first 1.22 Å away) moves about 0.4 Å inwards. At a charge of −2, with one unpaired electron and 71% of the atoms' spin on one C and one N, its nearest C (at first 1.22 Å away) moves about 0.4 Å inwards.", "That near the conduction-band bottom, and at so high a charge, (−1/−2) may not lie in the gap at all, given the error of the correction for the cell's size.", "In r²SCAN another spin lay about as low at a charge of −1. The hybrid wasn't run with that spin, so such a charge may be more stable than it seems here.", "In the study in r²SCAN, the last electron at a charge of −1 and −2 is bound hardly more deeply, if at all, than one that traps itself in the perfect crystal, which gains 0.58 eV with its self-interaction avoided. So it may belong or pass to the host, and those charges may not be stable. HSE06 often makes so wide a gap too narrow, by a few tenths of an eV or, in the widest, by over 2 eV, so levels may lie further from one edge or both than is given, and one just inside the true gap may be missed."]}, "run_times": {"this_property": ["Our DFT code, r²SCAN single point (36 atoms, 16 k-points): 15 s on 4 vCPUs (Intel Xeon).", "Our DFT code, HSE06 single point (36 atoms, 2×2×2 k-mesh): 86 s on 16 vCPUs (Intel Xeon).", "Our DFT code, r²SCAN single point with band energies (36 atoms, 3×3×3 k-mesh, bands at 4 k-points): 48 s on 4 vCPUs (Intel Xeon).", "Our DFT code, r²SCAN DFPT Γ-point phonons, permittivity and Born charges with their ground state (36 atoms, 16 k-points, further k-points of its own for the field's response): 2.1 min on 16 vCPUs (Intel Xeon).", "pydefect, finite-size charge corrections, 19 runs: 2 to 3 s each on 4 vCPUs (AMD EPYC), summing to 46 s.", "Its runs, timed or not, include those on the perfect crystal, and the semilocal search for the defect's structures."]}}